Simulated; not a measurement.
{"material": "GaN/In₀.₁₈₇₅Al₀.₈₁₂₅N on In₀.₁₂₅Ga₀.₈₇₅N(0001)", "family": "junctions of wurtzite nitrides and oxides", "design": {"substrate": "In0.125Ga0.875N", "face": "0001", "first": "GaN", "second": "In0.1875Al0.8125N"}, "junction": "GaN/In₀.₁₈₇₅Al₀.₈₁₂₅N on In₀.₁₂₅Ga₀.₈₇₅N(0001)", "substrate": "In0.125Ga0.875N", "face": "0001", "method": "VASP 6.6.1, with our DFT code for larger cells. Each layer is strained to the substrate's lattice and relaxed in r²SCAN+rVV10. Its band edges are HSE06's, plus the shift that spin–orbit coupling gives the valence edge in r²SCAN. A superlattice of the two, relaxed in r²SCAN, lines them up. An alloy's conduction edge is the centre of its lowest unfolded valley. For the second layer, our DFT code then relaxed the small cell and several random ones of 256 atoms in r²SCAN+rVV10, under the same strain, and calculated their levels in HSE06. The random cells' mean edges take the place of the small cell's. They are lined up with that cell by the mean potential at their atoms. The two programs' energies are matched at the small cell's highest filled and lowest empty levels, and our DFT code's unfolded weights are scaled to match VASP's in the small cell. The superlattice, the spin–orbit shift and the structures that are shown are the small cell's.", "check_against_measurements": {"summary": "Against ten measured wurtzite junctions, all with GaN or ZnO as one side, changes in the barrier for holes were worse than predicting none. That comes from ScAlN on GaN, which missed a second-hand value (Jin et al., 2020, as quoted by Lonergan et al., 2026) by 0.79 eV. Our DFT code gives the same barrier within 0.01, and the cause is unchecked. Scandium was left out of these rules after that was seen. The other nine missed by 0.07 on average, where their measured barriers average only 0.11 and none is over 0.25, so they miss the bar too. Of four barriers for electrons, two came out at about half the measured value, and one at over twice it. Larger barriers are unchecked, and the gaps weren't scored.", "properties": {"barrier for electrons": {"bar": "missed, with only four measured junctions against the six needed, which were 0.18 eV off on barriers that average 0.33", "least_change_taken_as_resolved": "0.35 eV"}, "barrier for holes": {"bar": "missed, with an error in a change of 0.25 eV, or 0.09 without one junction with scandium, where predicting no change has 0.17 and the bar is half of that", "least_change_taken_as_resolved": "0.35 eV"}}, "failed": {"barrier for holes, counting one junction with scandium, which was then left out of the family": "an error in a change of 0.25 eV, against a bar of 0.09 and 0.17 for predicting no change"}}, "limits": "The atoms are at rest and the interfaces abrupt. Each layer is taken as coherent and uniform, whether or not it could be grown so. This method's gaps are mostly too small, by up to about 0.3 eV in cubic III–V compounds, 0.5 in cubic II–VI ones and 0.9 in ZnO, so it can close a narrow gap that is really open. On this polar face the layers' polarisation gives them fields. The barriers are the steps at the interfaces, without those. In the second layer, the small cell lines indium up in a chain, which tends to lift and split its top valence levels. That is why the edges are from larger cells. The splitting and the structures that are shown, the superlattice's too, have the chain, and aren't the random alloy's. The random cells' standard errors are only from the scatter between them, and their edges aren't known to have converged with their size. In the second layer, the highest level of some random cells is a tail state with little of Γ's weight, and their band itself lies lower. The line-up is the mean over two cuts of the alloy's cell, of which the first is shown. The check against measurements was made without the larger cells, so it doesn't test that step.", "definition": "A barrier is the step in energy that a carrier meets in passing from the first layer into the second, as the mean of the superlattice's two interfaces. For electrons it is the second layer's conduction edge less the first's, and for holes the first layer's valence edge less the second's.", "barriers_eV": {"HSE06": {"electrons": 0.348, "holes": 0.379}, "HSE06 with spin–orbit coupling": {"electrons": 0.348, "holes": 0.381}}, "alignment_as_calculated": "of type I, with both carriers in the first layer, though its smaller barrier is near enough to zero for the method's error to change the type", "fields_along_0001_in_the_superlattices_layers_MV_per_cm": [-2.1, 2.9], "first_layer": {"material": "GaN", "cell": "four atoms", "unstrained_a_by_Vegards_law_A": 3.182, "mean_strain_in_plane_percent": 1.41, "strain_along_growth_axis_percent": -0.66, "mean_tensile_stress_in_plane_GPa": 6.1, "mean_bond_lengths_A": {"Ga–N": 1.961}, "band_gap_eV": {"HSE06": 3.039, "HSE06 with spin–orbit coupling": 3.04}, "HSE06_valleys_above_conduction_edge_eV": {"Γ": [0.0], "U": [2.31, 2.31, 2.31], "M": [3.06, 3.06, 3.06], "K": [3.4]}, "r2SCAN_splitting_of_top_two_valence_bands_eV": 0.077, "structure_before_relaxing": {"cell_A": [[3.227, 0.0, 0.0], [-1.614, 2.795, 0.0], [0.0, 0.0, 5.138]], "symbols": ["Ga", "N", "Ga", "N"], "positions_A": [[-0.0, 1.863, 1.284], [-0.0, 1.863, 3.211], [1.614, 0.932, 3.853], [1.614, 0.932, 0.642]]}, "structure_after_relaxing": {"cell_A": [[3.227, 0.0, 0.0], [-1.614, 2.795, 0.0], [0.0, 0.0, 5.147]], "symbols": ["Ga", "N", "Ga", "N"], "positions_A": [[0.0, 1.863, 1.274], [0.0, 1.863, 3.23], [1.614, 0.932, 3.847], [1.614, 0.932, 0.656]]}}, "second_layer": {"material": "In0.1875Al0.8125N", "cell": "one special quasirandom structure of 32 atoms, and 6 random cells of 256 for its edges", "unstrained_a_by_Vegards_law_A": 3.184, "mean_strain_in_plane_percent": 1.35, "strain_along_growth_axis_percent": -0.47, "mean_tensile_stress_in_plane_GPa": 6.0, "mean_bond_lengths_A": {"Al–N": 1.921, "In–N": 2.113}, "band_gap_eV": {"HSE06": 3.766, "HSE06 with spin–orbit coupling": 3.769}, "standard_errors_of_the_random_cells_mean_eV": {"valence_edge": 0.016, "conduction_edge": 0.004, "gap": 0.017}, "small_cells_HSE06_valleys_above_its_own_conduction_edge_eV": {"Γ": [0.0], "U": [1.77, 1.82, 1.77], "K": [2.34], "M": [2.49, 2.54, 2.49]}, "small_cells_r2SCAN_splitting_of_top_two_valence_bands_by_strain_and_its_low_symmetry_eV": 0.209, "small_cells_own_highest_level_above_the_valence_edge_eV": 0.131, "structure_before_relaxing": {"cell_A": [[6.454, 0.0, 0.0], [-3.227, 5.589, 0.0], [0.0, 0.0, 10.138]], "symbols": ["In", "N", "Al", "N", "Al", "N", "Al", "N", "Al", "N", "Al", "N", "Al", "N", "Al", "N", "In", "N", "Al", "N", "Al", "N", "Al", "N", "Al", "N", "In", "N", "Al", "N", "Al", "N"], "positions_A": [[-0.0, 1.863, 1.267], [-0.0, 1.863, 3.168], [1.614, 0.932, 3.802], [1.614, 0.932, 0.634], [-0.0, 1.863, 6.336], [-0.0, 1.863, 8.237], [1.614, 0.932, 8.871], [1.614, 0.932, 5.703], [-1.614, 4.658, 1.267], [-1.614, 4.658, 3.168], [-0.0, 3.726, 3.802], [-0.0, 3.726, 0.634], [-1.614, 4.658, 6.336], [-1.614, 4.658, 8.237], [-0.0, 3.726, 8.871], [-0.0, 3.726, 5.703], [3.227, 1.863, 1.267], [3.227, 1.863, 3.168], [4.84, 0.932, 3.802], [4.84, 0.932, 0.634], [3.227, 1.863, 6.336], [3.227, 1.863, 8.237], [4.84, 0.932, 8.871], [4.84, 0.932, 5.703], [1.614, 4.658, 1.267], [1.614, 4.658, 3.168], [3.227, 3.726, 3.802], [3.227, 3.726, 0.634], [1.614, 4.658, 6.336], [1.614, 4.658, 8.237], [3.227, 3.726, 8.871], [3.227, 3.726, 5.703]]}, "structure_after_relaxing": {"cell_A": [[6.454, 0.0, 0.0], [-3.227, 5.589, 0.0], [0.0, 0.0, 10.172]], "symbols": ["In", "N", "Al", "N", "Al", "N", "Al", "N", "Al", "N", "Al", "N", "Al", "N", "Al", "N", "In", "N", "Al", "N", "Al", "N", "Al", "N", "Al", "N", "In", "N", "Al", "N", "Al", "N"], "positions_A": [[-0.0, 1.862, 1.27], [-0.0, 1.862, 3.435], [1.627, 0.905, 3.895], [1.596, 0.786, 0.475], [-0.0, 1.869, 6.326], [-0.0, 1.878, 8.244], [1.606, 0.913, 8.79], [1.616, 0.908, 5.807], [-1.592, 4.678, 1.186], [-1.48, 4.746, 3.121], [0.0, 3.768, 3.829], [0.0, 3.858, 0.563], [-1.601, 4.65, 6.392], [-1.602, 4.645, 8.267], [0.0, 3.74, 8.836], [-0.0, 3.746, 5.753], [3.227, 1.842, 1.215], [3.227, 1.714, 3.359], [4.827, 0.905, 3.895], [4.858, 0.786, 0.475], [3.227, 1.848, 6.387], [3.227, 1.863, 8.293], [4.848, 0.913, 8.79], [4.838, 0.908, 5.807], [1.592, 4.678, 1.186], [1.48, 4.746, 3.121], [3.227, 3.766, 3.818], [3.227, 3.874, 0.598], [1.601, 4.65, 6.392], [1.602, 4.645, 8.267], [3.227, 3.748, 8.83], [3.227, 3.726, 5.955]]}}, "superlattice_before_relaxing": {"cell_A": [[6.454, 0.0, 0.0], [-3.227, 5.589, 0.0], [0.0, 0.0, 30.699]], "symbols": ["Ga", "N", "Ga", "N", "Ga", "N", "Ga", "N", "Ga", "N", "Ga", "N", "Ga", "N", "Ga", "N", "Ga", "N", "Ga", "N", "Ga", "N", "Ga", "N", "Ga", "N", "Ga", "N", "Ga", "N", "Ga", "N", "Ga", "N", "Ga", "N", "Ga", "N", "Ga", "N", "Ga", "N", "Ga", "N", "Ga", "N", "Ga", "N", "In", "N", "Al", "N", "Al", "N", "Al", "N", "Al", "N", "Al", "N", "Al", "N", "Al", "N", "In", "N", "Al", "N", "Al", "N", "Al", "N", "Al", "N", "In", "N", "Al", "N", "Al", "N", "In", "N", "Al", "N", "Al", "N", "Al", "N", "In", "N", "Al", "N", "Al", "N", "In", "N"], "positions_A": [[-0.0, 1.863, 1.274], [0.0, 1.863, 3.23], [1.614, 0.932, 3.847], [1.614, 0.932, 0.656], [-0.0, 1.863, 6.421], [0.0, 1.863, 8.377], [1.614, 0.932, 8.994], [1.614, 0.932, 5.803], [-0.0, 1.863, 11.567], [0.0, 1.863, 13.524], [1.614, 0.932, 14.141], [1.614, 0.932, 10.95], [-1.614, 4.658, 1.274], [-1.613, 4.658, 3.23], [-0.0, 3.726, 3.847], [-0.0, 3.726, 0.656], [-1.614, 4.658, 6.421], [-1.613, 4.658, 8.377], [-0.0, 3.726, 8.994], [-0.0, 3.726, 5.803], [-1.614, 4.658, 11.567], [-1.613, 4.658, 13.524], [-0.0, 3.726, 14.141], [-0.0, 3.726, 10.95], [3.227, 1.863, 1.274], [3.227, 1.863, 3.23], [4.84, 0.932, 3.847], [4.84, 0.932, 0.656], [3.227, 1.863, 6.421], [3.227, 1.863, 8.377], [4.84, 0.932, 8.994], [4.84, 0.932, 5.803], [3.227, 1.863, 11.567], [3.227, 1.863, 13.524], [4.84, 0.932, 14.141], [4.84, 0.932, 10.95], [1.614, 4.658, 1.274], [1.614, 4.658, 3.23], [3.227, 3.726, 3.847], [3.227, 3.726, 0.656], [1.614, 4.658, 6.421], [1.614, 4.658, 8.377], [3.227, 3.726, 8.994], [3.227, 3.726, 5.803], [1.614, 4.658, 11.567], [1.614, 4.658, 13.524], [3.227, 3.726, 14.141], [3.227, 3.726, 10.95], [-0.0, 1.862, 16.71], [-0.0, 1.862, 18.876], [1.627, 0.905, 19.336], [1.596, 0.786, 15.916], [-0.0, 1.869, 21.767], [-0.0, 1.878, 23.685], [1.606, 0.913, 24.231], [1.616, 0.908, 21.248], [-1.592, 4.678, 16.626], [-1.48, 4.746, 18.561], [-0.0, 3.768, 19.27], [0.0, 3.858, 16.004], [-1.601, 4.65, 21.833], [-1.602, 4.645, 23.708], [-0.0, 3.74, 24.276], [-0.0, 3.746, 21.194], [3.227, 1.842, 16.656], [3.227, 1.714, 18.8], [4.827, 0.905, 19.336], [4.858, 0.786, 15.916], [3.227, 1.848, 21.828], [3.227, 1.863, 23.734], [4.848, 0.913, 24.231], [4.838, 0.908, 21.248], [1.592, 4.678, 16.626], [1.48, 4.746, 18.561], [3.227, 3.766, 19.259], [3.227, 3.874, 16.039], [1.601, 4.65, 21.833], [1.602, 4.645, 23.708], [3.227, 3.748, 24.271], [3.227, 3.726, 21.396], [-0.0, 1.862, 26.882], [-0.0, 1.862, 29.048], [1.627, 0.905, 29.508], [1.596, 0.786, 26.088], [-1.592, 4.678, 26.798], [-1.48, 4.746, 28.733], [-0.0, 3.768, 29.442], [0.0, 3.858, 26.176], [3.227, 1.842, 26.828], [3.227, 1.714, 28.972], [4.827, 0.905, 29.508], [4.858, 0.786, 26.088], [1.592, 4.678, 26.798], [1.48, 4.746, 28.733], [3.227, 3.766, 29.431], [3.227, 3.874, 26.211]]}, "superlattice_after_relaxing": {"cell_A": [[6.454, 0.0, 0.0], [-3.227, 5.589, 0.0], [0.0, 0.0, 30.699]], "symbols": ["Ga", "N", "Ga", "N", "Ga", "N", "Ga", "N", "Ga", "N", "Ga", "N", "Ga", "N", "Ga", "N", "Ga", "N", "Ga", "N", "Ga", "N", "Ga", "N", "Ga", "N", "Ga", "N", "Ga", "N", "Ga", "N", "Ga", "N", "Ga", "N", "Ga", "N", "Ga", "N", "Ga", "N", "Ga", "N", "Ga", "N", "Ga", "N", "In", "N", "Al", "N", "Al", "N", "Al", "N", "Al", "N", "Al", "N", "Al", "N", "Al", "N", "In", "N", "Al", "N", "Al", "N", "Al", "N", "Al", "N", "In", "N", "Al", "N", "Al", "N", "In", "N", "Al", "N", "Al", "N", "Al", "N", "In", "N", "Al", "N", "Al", "N", "In", "N"], "positions_A": [[-0.0, 1.864, 1.253], [-0.0, 1.863, 3.226], [1.609, 0.932, 3.86], [1.613, 0.907, 0.659], [-0.0, 1.857, 6.425], [0.0, 1.859, 8.375], [1.616, 0.931, 8.977], [1.61, 0.931, 5.811], [0.0, 1.872, 11.53], [0.0, 1.881, 13.489], [1.607, 0.916, 14.058], [1.616, 0.934, 10.934], [-1.595, 4.658, 1.331], [-1.601, 4.656, 3.275], [-0.0, 3.715, 3.874], [-0.0, 3.743, 0.622], [-1.616, 4.656, 6.409], [-1.615, 4.659, 8.364], [0.0, 3.726, 8.961], [-0.0, 3.718, 5.822], [-1.615, 4.65, 11.514], [-1.616, 4.647, 13.461], [0.0, 3.75, 14.099], [-0.0, 3.727, 10.911], [3.227, 1.833, 1.304], [3.227, 1.846, 3.258], [4.845, 0.931, 3.86], [4.841, 0.907, 0.66], [3.227, 1.86, 6.409], [3.227, 1.859, 8.363], [4.838, 0.931, 8.977], [4.844, 0.931, 5.811], [3.227, 1.874, 11.544], [3.227, 1.884, 13.51], [4.847, 0.916, 14.058], [4.838, 0.934, 10.934], [1.594, 4.658, 1.331], [1.601, 4.656, 3.275], [3.227, 3.718, 3.842], [3.227, 3.725, 0.837], [1.616, 4.656, 6.41], [1.615, 4.659, 8.364], [3.227, 3.723, 8.961], [3.227, 3.721, 5.802], [1.615, 4.65, 11.514], [1.616, 4.647, 13.461], [3.227, 3.759, 14.124], [3.227, 3.723, 10.911], [0.0, 1.864, 16.746], [-0.0, 1.863, 18.904], [1.627, 0.908, 19.366], [1.6, 0.781, 15.97], [-0.0, 1.87, 21.783], [-0.0, 1.88, 23.687], [1.606, 0.914, 24.229], [1.615, 0.91, 21.264], [-1.59, 4.679, 16.682], [-1.477, 4.749, 18.597], [-0.0, 3.767, 19.303], [-0.0, 3.867, 16.061], [-1.601, 4.651, 21.845], [-1.602, 4.647, 23.708], [-0.0, 3.743, 24.275], [-0.0, 3.746, 21.211], [3.227, 1.842, 16.699], [3.227, 1.715, 18.832], [4.827, 0.908, 19.366], [4.855, 0.781, 15.971], [3.227, 1.85, 21.841], [3.227, 1.865, 23.732], [4.847, 0.914, 24.229], [4.839, 0.91, 21.264], [1.59, 4.679, 16.682], [1.477, 4.749, 18.597], [3.227, 3.768, 19.283], [3.227, 3.881, 16.116], [1.601, 4.651, 21.845], [1.602, 4.647, 23.708], [3.227, 3.751, 24.27], [3.227, 3.728, 21.408], [0.0, 1.866, 26.859], [0.0, 1.865, 29.007], [1.626, 0.908, 29.464], [1.598, 0.787, 26.074], [-1.593, 4.68, 26.782], [-1.482, 4.745, 28.705], [-0.0, 3.768, 29.405], [-0.0, 3.863, 26.161], [3.227, 1.848, 26.808], [3.227, 1.718, 28.939], [4.828, 0.908, 29.464], [4.856, 0.787, 26.074], [1.593, 4.68, 26.782], [1.482, 4.745, 28.705], [3.227, 3.768, 29.414], [3.227, 3.879, 26.193]]}, "run_times": ["r²SCAN+rVV10 relaxation of the 32-atom cell in our DFT code (32 atoms): 17 s on 16 vCPUs (Intel Xeon).", "HSE06 levels of the 32-atom cell in our DFT code (32 atoms): 29 s on 16 vCPUs (Intel Xeon).", "r²SCAN+rVV10 relaxation of a random cell of 256 atoms in our DFT code, 6 runs (256 atoms): 100 to 199 s each on 32 vCPUs (AMD EPYC, Intel Xeon).", "HSE06 levels of a random cell of 256 atoms in our DFT code, 6 runs (256 atoms): 109 to 311 s each on 32 vCPUs (Intel Xeon)."]}